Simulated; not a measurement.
{"formula": "Ba6PdPt2Au", "space_group": "R3", "property": "relaxed structure and formation energy", "method": {"name": "r²SCAN", "program": "our DFT code", "known_error": "On alloys and other crystals with few anions or none in our tests, it missed measured formation enthalpies by 0.05 eV per atom and volumes by 1.5% on average. Its competing phases and elements may have used any of our builds. Put on one zero, their energies agreed within 0.13 meV per atom in nine of ten, but about one magnetic run in fifty ended in another state."}, "notes": ["A learned potential took the relaxation's first steps, and DFT finished it. No distortion of lower symmetry was looked for, except any that an order of spins or orbitals brings, so the crystal may be unstable against one.", "The values with spin–orbit coupling rest on a further run, with no atom moved. All the others leave it out. In our tests on six compounds, our DFT code and VASP differed by 0.01 eV per atom on average in the coupling's effect on the formation energy.", "The hull is built from a list of measured and predicted phases of these elements, in the same method. Most of those were relaxed by a learned potential and then loosely by DFT, which in a few left the potential's cell as it was.", "In our tests the cohesive energies of 22 transition metals missed by 0.4 eV per atom on average, and a compound carries its elements' errors in proportion.", "The states at the Fermi level are averaged over about 0.1 eV.", "A label such as Ba1 counts that element's sites, in the structure's order.", "The formation energy is relative to bcc Ba, fcc Pd (ferromagnetic in r²SCAN, unlike the real metal; the moments lower that metal by about 10 meV per Pd atom), fcc Pt and fcc Au.", "Our list of phases has no other structure of this formula, so none was compared."], "values": {"formation_energy_eV_per_atom": -0.66, "energy_above_hull_meV_per_atom": 51, "cohesive_energy_eV_per_atom": 3.77, "band_gap_eV": 0.0, "states_at_fermi_level_per_eV_per_atom": 0.65, "unenhanced_sommerfeld_coefficient_mJ_per_K2_per_mol_of_atoms": 1.53, "density_g_per_cm3": 6.23, "volume_Å3_per_atom": 40.45, "magnetic_order": "none", "formation_energy_with_spin_orbit_eV_per_atom": -0.624, "band_gap_with_spin_orbit_eV": 0.0, "states_at_fermi_level_with_spin_orbit_per_eV_per_atom": 0.63, "dimensions_of_bonding": 3, "is_polar": true, "nearest_neighbours_Å": {"Ba–Pt": 3.16, "Ba–Pd": 3.19, "Ba–Au": 3.3}, "neighbours": {"Ba1": "2 Pt at 3.17 and 3.18 Å, 1 Pd at 3.20 Å and 1 Au at 3.31 Å", "Ba2": "2 Pt at 3.16 and 3.18 Å, 1 Pd at 3.19 Å and 1 Au at 3.30 Å", "Pd": "6 Ba (3 at 3.19 and 3 at 3.20 Å) [octahedron, angles 84 to 96°]", "Pt1": "6 Ba (3 at 3.16 and 3 at 3.18 Å) [octahedron]", "Pt2": "6 Ba (3 at 3.17 and 3 at 3.18 Å) [octahedron, angles 85 to 92°]", "Au": "6 Ba (3 at 3.30 and 3 at 3.31 Å) [octahedron, angles 84 to 96°]"}, "shortest_distances_of_other_pairs_Å": {"Pt–Au": 4.0}, "lowest_mixture_of_other_formulas": [{"formula": "Ba2Pt", "space_group": "R-3m", "share_of_atoms": 0.6, "formation_energy_eV_per_atom": -0.723, "structure_is_from": "Alexandria"}, {"formula": "Ba2PdAu", "space_group": "P2_1/m", "share_of_atoms": 0.4, "formation_energy_eV_per_atom": -0.693, "structure_is_from": "OQMD"}], "energy_above_that_mixture_meV_per_atom": 51}, "structure": {"cell": {"a": 7.908, "c": 22.407}, "sites": [["Ba", "9b", 0.0052, 0.3486, 0], ["Ba", "9b", 0.0114, 0.6474, 0.5026], ["Pd", "3a", 0, 0, 0.9258], ["Pt", "3a", 0, 0, 0.2488], ["Pt", "3a", 0, 0, 0.7465], ["Au", "3a", 0, 0, 0.4272]], "relaxed_in": "r²SCAN", "before_relaxation": {"source": "a calculated one from the Alexandria database", "space_group": "R3", "cell": {"a": 7.999, "c": 22.528}, "sites": [["Ba", "9b", 0.0055, 0.3485, 0], ["Ba", "9b", 0.0111, 0.6472, 0.5025], ["Pd", "3a", 0, 0, 0.9259], ["Pt", "3a", 0, 0, 0.2488], ["Pt", "3a", 0, 0, 0.7463], ["Au", "3a", 0, 0, 0.4275]]}}, "notes_on_the_results": {"notes": ["No lower state came from starting with parallel or opposed spins. The first, coarse run had moments, which died in the relaxation."]}, "run_times": {"relaxation_and_ground_state": ["The learned potential PET-MAD, first guess at the structure, which DFT may not use (10 atoms): 10 s on 4 vCPUs (AMD EPYC).", "Our DFT code, r²SCAN single point, 2 runs (10 atoms): 17 s (98 k-points, light settings) and 24 s (25 k-points, spin-polarised) on 4 vCPUs (AMD EPYC).", "Our DFT code, r²SCAN single point, 9 runs (spin-polarised, light settings): from 11 s (10 atoms, 98 k-points) to 53 s (20 atoms, 49 k-points) on 16 vCPUs (AMD EPYC), summing to 3.5 min.", "Our DFT code, r²SCAN relaxation, 2 runs (10 atoms): 16 s (245 k-points, 2 steps) and 48 s (100 k-points, spin-polarised, 4 steps) on 16 vCPUs (AMD EPYC).", "Our DFT code, r²SCAN single point with band energies (10 atoms, 5×5×5 k-mesh, bands at 112 k-points): 32 s on 16 vCPUs (AMD EPYC).", "Our DFT code, r²SCAN single point with density of states (10 atoms, 4×4×4 k-mesh, 8×8×8 k-mesh for the density of states): 13 s on 16 vCPUs (AMD EPYC).", "Our DFT code, r²SCAN+SOC single point with density of states (10 atoms, 4×4×4 k-mesh, 8×8×8 k-mesh for the density of states): 49 s on 16 vCPUs (AMD EPYC).", "Together these used 1.7 vCPU-hours."]}}